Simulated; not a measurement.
{"formula": "Nb3V2B6", "space_group": "Cmmm", "property": "Bader charges", "method": {"name": "r²SCAN, with Bader's analysis of the density", "program": "our DFT code", "known_error": "In our tests on over 100 crystals, our DFT code's and VASP's mean charges of an element differed by 0.01 e in the median, and by about 0.3 e at most, in perchlorates, where our DFT code's match a calculation with all the electrons."}, "notes": ["Sites are numbered by element in the order of the structure's list, and are given only where an element's atoms differ by 0.05 e or more.", "A Bader charge is not an oxidation state: in a salt it's usually smaller, and in an alloy it also counts how the atoms share the space.", "Our own script averages the atoms' charges, and gives any maximum of the density on a bond between two like atoms of a non-metal or metalloid to those atoms.", "Electrons between the atoms, as in an electride, count as an atom's unless the density has a maximum there."], "values": {"mean_charges_e": {"Nb": 1.22, "V": 1.05, "B": -0.96}, "charges_of_unlike_sites_e": {"Nb1": 1.44, "Nb2": 1.11, "B1": -1.08, "B2": -0.99, "B3": -0.81}, "mean_basin_volumes_Å3": {"Nb": 12.1, "V": 9.6, "B": 9.1}}, "structure": {"cell": {"a": 3.08, "b": 22.167, "c": 3.218}, "sites": [["Nb", "2a", 0, 0, 0], ["Nb", "4i", 0, 0.3809, 0], ["V", "4j", 0, 0.1982, 0.5], ["B", "4i", 0, 0.2723, 0], ["B", "4j", 0, 0.0846, 0.5], ["B", "4j", 0, 0.4586, 0.5]], "relaxed_in": "r²SCAN", "starting_structure": "a calculated one from the Open Quantum Materials Database"}, "ground_state": {"method": "r²SCAN", "program": "our DFT code", "energy_above_hull_meV_per_atom": 43, "magnetic_order": "none"}, "run_times": {"this_property": ["Our DFT code, r²SCAN single point with Bader charges (11 atoms, 960 k-points): 12 s on 16 vCPUs (AMD EPYC)."]}}